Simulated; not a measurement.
{"material": "amorphous Zr₃₂Cu₃₁Ta₁₉P₁₈", "nominal_atomic_percent": {"Cu": 31.0, "P": 18.0, "Ta": 19.0, "Zr": 32.0}, "how_its_cells_were_made": "The learned potential PET-MAD-S 1.6 cooled 6 melts of about 100 atoms (starting temperature 2300 to 2800 K) at 26 to 31 K/ps, with its pressure corrected to DFT's, to 45% of their starting temperature, and then to 300 K in a few ps. VASP, in r²SCAN at one k-point, without spin, then relaxed each glass's atoms and volume at 0 K. So fast a quench leaves more disorder than a real glass has, and the composition may really crystallise or unmix.", "cell": "Number 3 of 6. One cell's values scatter about the glass's.", "atoms_in_the_cell": {"Cu": 31, "P": 18, "Ta": 19, "Zr": 32}, "structure": {"method": "A learned potential's quench, relaxed in r²SCAN by VASP.", "cubic_cell_side_angstrom": 11.962, "positions_angstrom": {"Cu": [[9.74, 4.0, 0.67], [1.23, 2.87, 8.59], [10.4, 7.78, 3.72], [6.53, 4.81, 9.56], [4.76, 2.2, 1.51], [8.8, 2.55, 9.1], [7.58, 3.16, 11.07], [0.7, 3.9, 1.34], [3.21, 4.05, 1.63], [2.29, 1.83, 6.16], [3.78, 0.56, 10.72], [5.78, 1.34, 11.56], [8.94, 5.72, 4.77], [5.29, 8.93, 2.45], [9.56, 11.27, 9.78], [2.34, 4.61, 11.46], [10.27, 0.16, 6.23], [3.72, 9.75, 4.09], [3.15, 2.78, 10.0], [1.21, 0.89, 10.29], [0.57, 3.33, 3.94], [3.0, 11.72, 5.11], [9.56, 2.4, 6.82], [3.59, 3.35, 7.63], [2.7, 9.54, 6.51], [7.96, 0.78, 10.64], [10.54, 1.88, 4.51], [0.72, 0.87, 4.28], [11.94, 2.13, 6.41], [10.64, 4.13, 5.49], [3.84, 4.35, 5.32]], "P": [[8.11, 7.17, 11.34], [9.51, 6.79, 7.88], [4.43, 8.9, 11.91], [6.12, 9.02, 4.51], [8.65, 10.5, 5.77], [5.79, 1.44, 3.44], [9.29, 0.75, 2.98], [8.25, 4.46, 2.68], [9.18, 9.16, 2.25], [0.24, 11.81, 0.35], [5.39, 11.94, 8.04], [0.44, 7.22, 2.26], [0.68, 10.95, 8.87], [7.32, 2.3, 6.94], [6.26, 8.33, 8.36], [3.78, 5.85, 10.22], [6.51, 5.66, 5.28], [6.95, 11.51, 0.51]], "Ta": [[1.71, 5.69, 8.75], [2.65, 8.64, 1.94], [11.83, 4.42, 10.81], [4.58, 7.07, 4.37], [11.04, 4.37, 8.13], [1.74, 11.26, 2.53], [11.35, 1.65, 1.98], [10.61, 1.82, 11.35], [1.41, 4.32, 6.29], [7.18, 5.38, 0.68], [11.4, 9.66, 10.63], [11.28, 7.03, 9.55], [11.89, 9.55, 1.51], [7.06, 8.98, 0.63], [5.05, 4.02, 11.61], [2.59, 6.9, 6.28], [1.16, 8.55, 8.35], [5.9, 7.18, 10.55], [0.81, 11.33, 6.33]], "Zr": [[2.14, 5.65, 3.49], [10.59, 10.69, 3.98], [3.67, 8.3, 9.16], [7.91, 11.86, 7.77], [7.68, 2.06, 1.41], [5.08, 1.61, 5.96], [8.6, 8.79, 9.58], [5.15, 9.89, 6.65], [8.02, 4.72, 7.22], [2.29, 10.39, 11.3], [4.99, 5.88, 7.56], [11.63, 6.64, 6.23], [5.82, 2.27, 9.06], [7.85, 7.98, 6.19], [10.77, 5.1, 2.95], [9.05, 5.13, 10.16], [2.89, 0.22, 8.26], [4.52, 6.55, 1.26], [1.43, 7.27, 11.51], [3.05, 2.05, 3.56], [1.08, 8.86, 4.49], [10.61, 9.65, 7.44], [7.45, 7.19, 3.06], [7.33, 10.98, 3.32], [9.52, 11.22, 0.61], [5.79, 10.54, 10.21], [5.56, 4.27, 3.09], [4.56, 11.44, 1.54], [10.28, 7.39, 0.5], [2.18, 1.71, 0.55], [11.1, 1.09, 8.63], [8.0, 2.61, 4.49]]}}, "density": {"method": "The volume that VASP's r²SCAN gave after the learned potential's quench.", "known_error": "Against 31 measured amorphous metals it was 3% high on average, and its root-mean-square error in a change was 9%.", "g_per_cm3": 8.62}, "resistivity": {"method": "Calculated by the Kubo–Greenwood formula, in r²SCAN without spin, by our plane-wave PAW DFT code, at 500 eV on a shifted 3×3×3 mesh. The formula's delta function is broadened to a half-width of 0.1 eV at 1/e of its height. The conductivity is averaged over the axes. The structure is VASP's relaxed one, with no thermal motion, so the temperature enters only by the Fermi function. Spin–orbit coupling, localisation beyond the cell, and a real sample's impurities, voids and surfaces are left out.", "known_error": "It narrowly missed our bar on 93 measured amorphous metals with under 40% of Mn, Fe and Co. It was about 10% low on average, and the root-mean-square error of the logarithm was 26% (32% among films), against 53% for one constant. By a split made afterwards, the 71 that are based on transition metals give 21% against 28%, with 83% of clearly different pairs in the right order, where our bar is 85%. All ten that measure over 300 µΩ cm came out at 0.4 to 0.7 of that. Only one of the 93 held nitrogen, and none was a boride or phosphide of an early transition metal.", "at_300_k_microohm_cm": 205.0, "at_other_broadenings_microohm_cm": {"0.05 eV": 212.0, "0.2 eV": 191.0, "0.4 eV": 184.0}, "notes_on_the_results": {"cautions": ["The ten checked alloys that were calculated at over 200 µΩ cm came out at 0.5 to 1.4 of their measured values, and mostly too low."]}}, "density_of_states": {"method": "Our sums over the same levels, in r²SCAN without spin, by our plane-wave PAW DFT code, each broadened by exp(−x²/s²) with s = 0.15 eV, and counting both spins.", "known_error": "It wasn't checked against measurements. A measured Sommerfeld coefficient is larger than the bare one, by the electrons' coupling to vibrations and spins.", "at_the_fermi_level_per_ev_and_atom": 0.62}, "run_times": ["r²SCAN ground state and Kubo–Greenwood sums in our DFT code (100 atoms): 319 s on 16 vCPUs (AMD EPYC)."]}